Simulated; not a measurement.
{"formula": "CaMnFeC2", "space_group": "I-4m2", "property": "Bader charges", "method": {"name": "r²SCAN, with Bader's analysis of the density", "program": "our DFT code", "known_error": "In our tests on over 100 crystals, our DFT code's and VASP's mean charges of an element differed by 0.01 e in the median, and by about 0.3 e at most, in perchlorates, where our DFT code's match a calculation with all the electrons."}, "notes": ["A Bader charge is not an oxidation state: in a salt it's usually smaller, and in an alloy it also counts how the atoms share the space.", "Our own script averages the atoms' charges, and gives any maximum of the density on a bond between two like atoms of a non-metal or metalloid to those atoms.", "Electrons between the atoms, as in an electride, count as an atom's unless the density has a maximum there.", "The remaining notes are on the crystal's structure and ground state.", "r²SCAN puts the magnetic metals Cr, Fe and Co too low in energy beside many of their compounds, so one that has been made can seem unstable, most of all where that element is among its competing phases.", "r²SCAN can give a metal moments that are too large, or that the real one lacks, and can choose the wrong order."], "caution": "The crystal's structure or ground state is in some doubt; see the notes after the results.", "structure": {"cell": {"a": 3.422, "c": 10.264}, "sites": [["Ca", "2a", 0, 0, 0], ["Mn", "2c", 0, 0.5, 0.25], ["Fe", "2d", 0, 0.5, 0.75], ["C", "4e", 0, 0, 0.3402]], "relaxed_in": "r²SCAN", "starting_structure": "a calculated one from the Alexandria database"}, "values": {"mean_charges_e": {"Ca": 1.42, "Mn": 0.87, "Fe": 0.54, "C": -1.41}, "mean_basin_volumes_Å3": {"Ca": 13.0, "Mn": 9.4, "Fe": 10.1, "C": 13.8}}, "ground_state": {"method": "r²SCAN", "program": "our DFT code", "energy_above_hull_meV_per_atom": 148, "magnetic_order": "ferromagnetic", "kind_of_order_is_decided_in_this_method": false}, "notes_on_the_results": {"notes": ["The remaining notes are on the crystal's structure and ground state.", "The magnetic order is undecided, since the lowest states are too close to rank with confidence."]}, "run_times": {"this_property": ["Our DFT code, r²SCAN single point with Bader charges (5 atoms, 1,600 k-points, spin-polarised): 66 s on 4 vCPUs (AMD EPYC)."]}}